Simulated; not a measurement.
{"formula": "ZnSc6S4", "space_group": "Cmcm", "property": "optical response and colour of a metal", "method": {"name": "r²SCAN", "program": "dft", "known_error": "In our tests on 21 metals, its reflectance near 633 nm missed the measured one by 4 percentage points in the median, but by 19 to 28 in copper, TiN and AuAl₂, and in an earlier test by 38 in VN."}, "notes": ["The spectrum is that of independent particles, without local fields or spin–orbit coupling. The free electrons' damping isn't calculated, but taken as 0.1 eV. The transitions between bands are smeared by 0.1 eV, and their lifetimes, which would smooth peaks and dips, are left out.", "A reflectance is a flat surface's at normal incidence, and the colour is that of its mirror reflection in daylight. They and ε are means over polarisations. The film is free-standing and has that mean ε, and the sunlight is AM1.5G. The sphere is far smaller than the wavelength, and a value for a range is a mean over photon energy.", "The lowest plasmon is taken as the first energy at which ε₁ rises through zero with an ε₂ under 2, or under 5 if that zero is sharp. The strongest peak of energy loss can lie far higher. Over 8 eV ε₁ often grazes zero, so the plasmon can be many eV wide, and another zero could have counted. Its energy hasn't been tested against measurement."], "structure": {"cell": {"a": 3.66, "b": 12.106, "c": 18.699}, "sites": [["Zn", "4c", 0, 0.1651, 0.25], ["Sc", "4a", 0, 0, 0], ["Sc", "4c", 0, 0.8392, 0.25], ["Sc", "8f", 0, 0.2735, 0.0872], ["Sc", "8f", 0, 0.4543, 0.6634], ["S", "8f", 0, 0.0892, 0.6234], ["S", "8f", 0, 0.3612, 0.5407]], "relaxed_in": "r²SCAN", "starting_structure": "a calculated one from the Alexandria database"}, "values": {"unscreened_plasma_energy_of_free_electrons_eV": 2.54, "least_unscreened_plasma_energy_over_polarisations_eV": 2.19, "polarisation_of_plasmon_and_onset": "along a", "lowest_plasmon_eV": 18.05, "interband_onset_eV": null, "reflectance_percent": {"450 nm": 38, "550 nm": 47, "633 nm": 58, "650 nm": 58}, "permittivity_at_633_nm": {"ε1": -6.0, "ε2": 11}, "interband_ε2": {"0.5 eV": 62, "0.75 eV": 40, "1 eV": 29, "1.25 eV": 22, "1.5 eV": 20, "2 eV": 9.9, "3 eV": 5.6, "5 eV": 5.2}, "plasmonic_quality_−ε1/ε2_at_633_nm": 0.56, "colour_CIELAB": {"L*": 75, "a*": 6, "b*": 13, "C*": 14}, "sunlight_absorbed_by_an_opaque_piece_percent": 45, "daylight_through_a_10_nm_film_percent": 47, "width_of_hyperbolic_range_eV": 0.0, "absorption_of_a_small_sphere_in_water_um2_per_um3": {"400 to 700 nm": 31, "700 to 1350 nm": 7.0}, "mean_interband_ε2_from_800_to_2500_nm": 32}, "ground_state": {"method": "r²SCAN", "program": "dft", "energy_above_hull_meV_per_atom": 0, "magnetic_order": "none"}, "notes_on_the_results": {"notes": ["The free electrons' plasma energy is 2.54 eV (2.8 along a, 2.6 along b and 2.2 along c). The plasmon is given for light polarised along a, where the crystal conducts best. That polarisation's ε₁ first rises through zero at 2.55 eV, but with an ε₂ of 6.2 that is too damped to count as a plasmon. The lowest zero that is sharp, or has little loss, is the plasmon at 18.05 eV.", "Up to 8 eV, the mean ε₂ of the transitions between bands has a local peak of 6.3 at 6.5 eV. For light polarised along a, the ε₂ of the transitions between bands is already over 1 at 0.3 eV, the lowest energy that is looked at, so no onset is given. A clear window, in which it stays under 1 just above the plasmon, is looked for only where the plasmon lies under 5 eV.", "At 633 nm, depending on the polarisation, it reflects 57% along a, 53% along b and 63% along c, a contrast of 10 points.", "Between 0.5 and 5 eV, a small sphere of it in water absorbs with its most prominent peak at 3.00 eV, where its cross-section for each volume is 42 μm² per μm³ and ε is −0.78 + 5.3i for the polarisation that absorbs most. The sphere's plasmon needs ε₁ near −3.5 and a small ε₂.", "From 2.54 eV to 3.10 eV, ε₁ is negative for one polarisation and positive for another, and that is the widest of several such stretches. But to count as hyperbolic it has to be larger in size than ε₂ in both, and no such range is 0.05 eV wide. Within that stretch it comes nearest at 3.06 eV, where ε is 0.31 + 5.8i along a, 0.35 + 5.5i along b and −0.33 + 5.1i along c."]}, "run_times": {"this_property": ["r²SCAN single point with independent-particle optics (22 atoms, 160 k-points, 284 bands, k·p interpolation between the k-points): 2.3 min on 16 vCPUs (AMD EPYC)."]}}